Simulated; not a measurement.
{"formula": "Ti4FeSi", "space_group": "P4/mcc", "property": "electric field gradients and quadrupole couplings", "method": {"name": "r²SCAN", "program": "dft", "known_error": "In our tests on 74 crystals, none a known magnet or with a U, 83 quadrupole couplings lay typically 10% from the measured ones, but small ones can be far off, and in four salts with nearly degenerate d orbitals Fe's Mössbauer splittings were mostly 1.6 to 3 times too large."}, "notes": ["The gradients are for atoms at rest. Vzz is the tensor's principal value of largest size. A coupling is the size of eQVzz/h, for the isotope's tabulated quadrupole moment Q (Stone, IAEA, INDC(NDS)-0833, 2021).", "The gradients are those of the magnetic state, whose order, uneven filling of the orbitals or slight distortion can give a site a gradient or an asymmetry that the structure's symmetry forbids. Where it makes a site's atoms differ, the largest is given. An NQR line leaves out the hyperfine field of that order, which would split it.", "The remaining notes are on the crystal's structure and ground state.", "r²SCAN puts the magnetic metals Cr, Fe and Co too low in energy beside many of their compounds, so one that has been made can seem unstable, most of all where that element is among its competing phases.", "r²SCAN can give a metal moments that are too large, or that the real one lacks, and can choose the wrong order."], "caution": "Some of these results are doubtful; see the notes after them.", "structure": {"cell": {"a": 6.117, "c": 4.94}, "sites": [["Ti", "8m", 0.1551, 0.3375, 0], ["Fe", "2a", 0, 0, 0.25], ["Si", "2c", 0.5, 0.5, 0.25]], "relaxed_in": "r²SCAN", "starting_structure": "a calculated one from the Alexandria database"}, "values": {"sites": {"Ti": {"Vzz_1e21_V_per_m2": 1.73, "asymmetry": 0.72, "Vzz_axis": "at right angles to c (towards a neighbouring Ti)", "isotope": "49Ti", "quadrupole_coupling_size_MHz": 10.4, "highest_NQR_line_MHz": 2.1}, "Fe": {"Vzz_1e21_V_per_m2": -6.19, "asymmetry": 0.0}, "Si": {"Vzz_1e21_V_per_m2": 3.76, "asymmetry": 0.0}}}, "ground_state": {"method": "r²SCAN", "program": "dft", "energy_above_hull_meV_per_atom": 98, "magnetic_order": "antiferromagnetic"}, "notes_on_the_results": {"notes": ["At Fe and Si, a coarser mesh of k-points may change the gradient by up to a quarter, or by 0.04 × 10²¹ V/m² where it is small."]}, "run_times": {"this_property": ["r²SCAN single point with electric field gradients, 2 runs (24 atoms, spin-polarised): 55 s (250 k-points) and 2.0 min (504 k-points) on 16 vCPUs (Intel Xeon)."]}}